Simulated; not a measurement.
{"formula": "TlNdS2", "space_group": "R-3m", "property": "effective masses", "method": {"name": "r²SCAN+rVV10 without spin–orbit coupling or phonons, as the bare bands' conductivity masses, averaged over each edge's carriers at 300 K", "program": "Our DFT code and BoltzTraP2 26.3.1", "known_error": "We have no test with 4f electrons in the core, and in our tests against HSE06 with spin–orbit coupling, r²SCAN's mean masses were 8% off for the electrons of 12 semiconductors and 13% off for the holes of nine, which were mostly too light."}, "notes": ["A carrier's mass is the harmonic mean over directions.", "The distance to the next band is the least at one k-point, among the states within 0.1 eV of the edge.", "Real 4f levels, which are left out, can lie within the gap, and then take the place of a band edge.", "Coordinates of k are in the reciprocal axes of the conventional cell.", "The remaining notes are on the crystal's structure and ground state.", "Nd is calculated as trivalent, with its 4f electrons held in the core, so their moment and levels are left out. Its PAW file is pslibrary's, regenerated with an added f projector that was set by agreement with VASP.", "The gap in r²SCAN+rVV10 is typically 20 to 30% too narrow, by our tests.", "The ground state's values with spin–orbit coupling are our DFT code's without it, plus the changes that VASP finds in r²SCAN, since our DFT code can't add it with our PAW files that hold 4f electrons in the core."], "values": {"electron_mass_mₑ": 0.86, "electron_masses_by_direction_mₑ": {"in the ab plane": 0.6, "along c": 6.3}, "electron_density_of_states_mass_mₑ": 2.9, "effective_density_of_conduction_states_at_300_K_per_cm3": 1.2e+20, "conduction_bottom_at": "zone-boundary point k = (0, 0.5, 1)", "distance_to_the_next_conduction_band_eV": 0.36, "hole_mass_mₑ": 0.36, "hole_masses_by_direction_mₑ": {"in the ab plane": 0.5, "along c": 0.23}, "hole_density_of_states_mass_mₑ": 0.37, "effective_density_of_valence_states_at_300_K_per_cm3": 5.7e+18, "valence_top_at": "zone-boundary point k = (0, 0, 1.5)", "distance_to_the_next_valence_band_eV": 1.07}, "structure": {"cell": {"a": 4.145, "c": 22.288}, "sites": [["Tl", "3a", 0, 0, 0], ["Nd", "3b", 0, 0, 0.5], ["S", "6c", 0, 0, 0.2358]], "relaxed_in": "r²SCAN+rVV10", "starting_structure": "a calculated one from the Materials Project"}, "ground_state": {"method": "r²SCAN+rVV10", "program": "our DFT code", "energy_above_hull_meV_per_atom": 0, "magnetic_order_without_4f_moments": "none"}, "run_times": {"this_property": ["Our DFT code, r²SCAN+rVV10 single point with band energies, 6 runs (4 atoms, 100 k-points): from 3 s (bands at 58 k-points) to 9 s (bands at 235 k-points) on 4 vCPUs (AMD EPYC), summing to 39 s.", "BoltzTraP2, band interpolation and Boltzmann transport (4 atoms, 3 bands, 570 irreducible k-points): 29 s on 4 vCPUs (AMD EPYC).", "Together these used 4.5 vCPU-minutes."]}}